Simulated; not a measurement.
{"material": "amorphous Sc₁O₁.₂₉N₀.₁₄ on GaN", "family": "amorphous insulators on GaN and silicon carbide", "design": {"channel": "GaN", "host": "Sc", "guest": null, "share": 0.1, "nitrogen": 0.1}, "what": "one periodic stack of amorphous Sc₁O₁.₂₉N₀.₁₄ and GaN(0001), with two interfaces", "formula": "Ga120Sc47H18N127O69", "method": "Quenched from the melt with the learned potential PET-MAD, and partly relaxed in r²SCAN with the channel's inner planes held. The barriers use this stack's line-up, HSE06 edges for the channel, and dielectric-dependent PBE0 edges for the vibrating glass. The channel is two mirrored halves, whose backs are capped with hydrogen and face each other across a gap.", "check_against_measurements": {"summary": "Barriers for holes were compared with 18 photoemission values from three groups, mostly of simple oxides on GaN. A change of insulator within one group's values was 0.63 eV off, against 1.03 eV for predicting no change, but among the metal oxides alone it was hardly better than predicting no change. Barriers for electrons failed the same check (1.6 eV off, no better than no change), and oxynitrides, the interface's own dipole and the other properties are unchecked.", "properties": {"barrier for holes": {"bar": "missed, with an error in a change of 0.63 eV, where 0.5 was allowed and predicting no change gives 1.03", "least_change_taken_as_resolved": "0.65 eV"}}, "failed": {"barrier for electrons": "an error in a change of 1.63 eV, against a bar of 0.50 and 1.60 for predicting no change"}}, "known_limit": "Against 12 measured cases on GaN and SiC, ten of this method's conduction edges were within about 0.8 eV, as often high as low. MgO's was about 3 eV too low, and that of an oxide of Al and Ti 1.5 eV too high. So a change in the barrier for electrons between insulators was no better than predicting none.", "caveats": ["By our own rule, a cell is partly crystallised if its cations' strongest Bragg peak is over half a perfect crystal's. Glassy ones have 0.15 to 0.4 of it, and some lie between.", "The hybrid's gaps of these glasses can miss those of real films by about 2 eV either way. Silica's is 9.9 eV against a measured 8.9 (Afanas'ev and Stesmans, 2000), and MgO's barriers on GaN are 2.3 eV for holes and 0.1 for electrons, against a measured 1.2 and 2.8 (Supardan and colleagues, 2019)."], "quench_ps": 13.8, "partly_crystallised": false, "strongest_bragg_peak_of_the_cations": 0.365, "barriers_ev": {"electrons": 1.73, "holes": 0.171}, "r2scan_gap_at_one_k_point_ev": 2.09, "largest_force_left_ev_angstrom": 0.118, "structure_from_learned_potential": {"lattice_angstrom": [[9.567, 5.524, 0.0], [-9.567, 5.524, 0.0], [0.0, 0.0, 45.054]], "sites_fractional": [["Ga", 0.0042, 0.4993, 0.6217], ["Ga", 0.1711, 0.8337, 0.6219], ["Ga", 0.0037, 0.0014, 0.6218], ["Ga", 0.1692, 0.3323, 0.624], ["Ga", 0.3367, 0.6657, 0.6216], ["Ga", 0.3347, 0.1661, 0.6228], ["Ga", 0.5015, 0.4992, 0.6225], ["Ga", 0.6697, 0.8333, 0.6219], ["Ga", 0.5034, 0.001, 0.6228], ["Ga", 0.669, 0.3324, 0.6222], ["Ga", 0.8351, 0.6658, 0.6213], ["Ga", 0.8367, 0.1675, 0.6229], ["N", 0.1702, 0.667, 0.6081], ["N", 0.3369, 0.0007, 0.6085], ["N", 0.1697, 0.1666, 0.6082], ["N", 0.3356, 0.4991, 0.6083], ["N", 0.5029, 0.8342, 0.6085], ["N", 0.5019, 0.3327, 0.6087], ["N", 0.668, 0.6659, 0.6083], ["N", 0.8359, 0.0004, 0.6085], ["N", 0.6696, 0.1664, 0.6086], ["N", 0.8359, 0.4992, 0.6083], ["N", 0.003, 0.8332, 0.6084], ["N", 0.0026, 0.3322, 0.6083], ["Ga", 0.1671, 0.6667, 0.5648], ["Ga", 0.334, 0.0004, 0.5651], ["Ga", 0.1673, 0.1671, 0.5651], ["Ga", 0.3333, 0.4994, 0.5651], ["Ga", 0.5003, 0.8336, 0.565], ["Ga", 0.5001, 0.3332, 0.5652], ["Ga", 0.6665, 0.6664, 0.5648], ["Ga", 0.8338, 0.0004, 0.565], ["Ga", 0.6672, 0.1665, 0.5651], ["Ga", 0.8336, 0.4996, 0.5649], ["Ga", 0.0006, 0.8336, 0.5649], ["Ga", 0.0005, 0.3329, 0.5651], ["N", 0.0, 0.5, 0.5509], ["N", 0.1667, 0.8333, 0.5509], ["N", 0.0, 0.0, 0.5509], ["N", 0.1667, 0.3333, 0.5509], ["N", 0.3333, 0.6667, 0.5509], ["N", 0.3333, 0.1667, 0.5509], ["N", 0.5, 0.5, 0.5509], ["N", 0.6667, 0.8333, 0.5509], ["N", 0.5, 0.0, 0.5509], ["N", 0.6667, 0.3333, 0.5509], ["N", 0.8333, 0.6667, 0.5509], ["N", 0.8333, 0.1667, 0.5509], ["Ga", 0.0, 0.5, 0.5075], ["Ga", 0.1667, 0.8333, 0.5075], ["Ga", 0.0, 0.0, 0.5075], ["Ga", 0.1667, 0.3333, 0.5075], ["Ga", 0.3333, 0.6667, 0.5075], ["Ga", 0.3333, 0.1667, 0.5075], ["Ga", 0.5, 0.5, 0.5075], ["Ga", 0.6667, 0.8333, 0.5075], ["Ga", 0.5, 0.0, 0.5075], ["Ga", 0.6667, 0.3333, 0.5075], ["Ga", 0.8333, 0.6667, 0.5075], ["Ga", 0.8333, 0.1667, 0.5075], ["N", 0.1667, 0.6667, 0.4933], ["N", 0.3333, 1.0, 0.4933], ["N", 0.1667, 0.1667, 0.4933], ["N", 0.3333, 0.5, 0.4933], ["N", 0.5, 0.8333, 0.4933], ["N", 0.5, 0.3333, 0.4933], ["N", 0.6667, 0.6667, 0.4933], ["N", 0.8333, 1.0, 0.4933], ["N", 0.6667, 0.1667, 0.4933], ["N", 0.8333, 0.5, 0.4933], ["N", 0.0, 0.8333, 0.4933], ["N", 1.0, 0.3333, 0.4933], ["Ga", 0.1667, 0.6667, 0.4498], ["Ga", 0.3333, 1.0, 0.4498], ["Ga", 0.1667, 0.1667, 0.4498], ["Ga", 0.3333, 0.5, 0.4498], ["Ga", 0.5, 0.8333, 0.4498], ["Ga", 0.5, 0.3333, 0.4498], ["Ga", 0.6667, 0.6667, 0.4498], ["Ga", 0.8333, 1.0, 0.4498], ["Ga", 0.6667, 0.1667, 0.4498], ["Ga", 0.8333, 0.5, 0.4498], ["Ga", 0.0, 0.8333, 0.4498], ["Ga", 1.0, 0.3333, 0.4498], ["N", 0.0, 0.5, 0.4356], ["N", 0.1667, 0.8333, 0.4356], ["N", 0.0, 0.0, 0.4356], ["N", 0.1667, 0.3333, 0.4356], ["N", 0.3333, 0.6667, 0.4356], ["N", 0.3333, 0.1667, 0.4356], ["N", 0.5, 0.5, 0.4356], ["N", 0.6667, 0.8333, 0.4356], ["N", 0.5, 0.0, 0.4356], ["N", 0.6667, 0.3333, 0.4356], ["N", 0.8333, 0.6667, 0.4356], ["N", 0.8333, 0.1667, 0.4356], ["Ga", 0.0, 0.5, 0.3922], ["Ga", 0.1667, 0.8333, 0.3922], ["Ga", 0.0, 0.0, 0.3922], ["Ga", 0.1667, 0.3333, 0.3922], ["Ga", 0.3333, 0.6667, 0.3922], ["Ga", 0.3333, 0.1667, 0.3922], ["Ga", 0.5, 0.5, 0.3922], ["Ga", 0.6667, 0.8333, 0.3922], ["Ga", 0.5, 0.0, 0.3922], ["Ga", 0.6667, 0.3333, 0.3922], ["Ga", 0.8333, 0.6667, 0.3922], ["Ga", 0.8333, 0.1667, 0.3922], ["N", 0.1667, 0.6667, 0.378], ["N", 0.3333, 1.0, 0.378], ["N", 0.1667, 0.1667, 0.378], ["N", 0.3333, 0.5, 0.378], ["N", 0.5, 0.8333, 0.378], ["N", 0.5, 0.3333, 0.378], ["N", 0.6667, 0.6667, 0.378], ["N", 0.8333, 1.0, 0.378], ["N", 0.6667, 0.1667, 0.378], ["N", 0.8333, 0.5, 0.378], ["N", 0.0, 0.8333, 0.378], ["N", 1.0, 0.3333, 0.378], ["H", 0.3333, 1.0, 0.3553], ["H", 0.1667, 0.1667, 0.3553], ["H", 0.3333, 0.5, 0.3553], ["H", 0.5, 0.8333, 0.3553], ["H", 0.6667, 0.6667, 0.3553], ["H", 0.6667, 0.1667, 0.3553], ["H", 0.8333, 0.5, 0.3553], ["H", 0.0, 0.8333, 0.3553], ["H", 1.0, 0.3333, 0.3553], ["Ga", 0.0003, 0.4989, 0.9992], ["Ga", 0.1669, 0.832, 0.0011], ["Ga", 0.0018, 0.0007, 0.9998], ["Ga", 0.1689, 0.3325, 0.9984], ["Ga", 0.3337, 0.6651, 0.9997], ["Ga", 0.3314, 0.164, 0.9988], ["Ga", 0.4985, 0.498, 0.0003], ["Ga", 0.6672, 0.8325, 0.9995], ["Ga", 0.4995, 0.9982, 0.0014], ["Ga", 0.6672, 0.3318, 0.0012], ["Ga", 0.8327, 0.6645, 0.0003], ["Ga", 0.8349, 0.1659, 0.0007], ["N", 0.1664, 0.6646, 0.014], ["N", 0.3322, 0.9985, 0.0149], ["N", 0.1664, 0.1671, 0.014], ["N", 0.3324, 0.4981, 0.014], ["N", 0.4999, 0.8307, 0.0139], ["N", 0.4997, 0.3317, 0.0141], ["N", 0.6661, 0.6645, 0.014], ["N", 0.8344, 0.9992, 0.0141], ["N", 0.6683, 0.1658, 0.0147], ["N", 0.8346, 0.4992, 0.0141], ["N", 0.9993, 0.8324, 0.0139], ["N", 0.0026, 0.3336, 0.0133], ["Ga", 0.1667, 0.6662, 0.0575], ["Ga", 0.3332, 0.0003, 0.0579], ["Ga", 0.1669, 0.1671, 0.0573], ["Ga", 0.3329, 0.4994, 0.0574], ["Ga", 0.5001, 0.8327, 0.0575], ["Ga", 0.4997, 0.333, 0.0575], ["Ga", 0.6665, 0.6664, 0.0575], ["Ga", 0.8336, 0.9997, 0.0575], ["Ga", 0.6671, 0.1667, 0.058], ["Ga", 0.8339, 0.5001, 0.0576], ["Ga", 0.9999, 0.8335, 0.0576], ["Ga", 0.001, 0.3337, 0.0572], ["N", 0.0, 0.5, 0.0719], ["N", 0.1667, 0.8333, 0.0719], ["N", 0.0, 0.0, 0.0719], ["N", 0.1667, 0.3333, 0.0719], ["N", 0.3333, 0.6667, 0.0719], ["N", 0.3333, 0.1667, 0.0719], ["N", 0.5, 0.5, 0.0719], ["N", 0.6667, 0.8333, 0.0719], ["N", 0.5, 0.0, 0.0719], ["N", 0.6667, 0.3333, 0.0719], ["N", 0.8333, 0.6667, 0.0719], ["N", 0.8333, 0.1667, 0.0719], ["Ga", 0.0, 0.5, 0.1153], ["Ga", 0.1667, 0.8333, 0.1153], ["Ga", 0.0, 0.0, 0.1153], ["Ga", 0.1667, 0.3333, 0.1153], ["Ga", 0.3333, 0.6667, 0.1153], ["Ga", 0.3333, 0.1667, 0.1153], ["Ga", 0.5, 0.5, 0.1153], ["Ga", 0.6667, 0.8333, 0.1153], ["Ga", 0.5, 0.0, 0.1153], ["Ga", 0.6667, 0.3333, 0.1153], ["Ga", 0.8333, 0.6667, 0.1153], ["Ga", 0.8333, 0.1667, 0.1153], ["N", 0.1667, 0.6667, 0.1295], ["N", 0.3333, 1.0, 0.1295], ["N", 0.1667, 0.1667, 0.1295], ["N", 0.3333, 0.5, 0.1295], ["N", 0.5, 0.8333, 0.1295], ["N", 0.5, 0.3333, 0.1295], ["N", 0.6667, 0.6667, 0.1295], ["N", 0.8333, 1.0, 0.1295], ["N", 0.6667, 0.1667, 0.1295], ["N", 0.8333, 0.5, 0.1295], ["N", 0.0, 0.8333, 0.1295], ["N", 1.0, 0.3333, 0.1295], ["Ga", 0.1667, 0.6667, 0.1729], ["Ga", 0.3333, 1.0, 0.1729], ["Ga", 0.1667, 0.1667, 0.1729], ["Ga", 0.3333, 0.5, 0.1729], ["Ga", 0.5, 0.8333, 0.1729], ["Ga", 0.5, 0.3333, 0.1729], ["Ga", 0.6667, 0.6667, 0.1729], ["Ga", 0.8333, 1.0, 0.1729], ["Ga", 0.6667, 0.1667, 0.1729], ["Ga", 0.8333, 0.5, 0.1729], ["Ga", 0.0, 0.8333, 0.1729], ["Ga", 1.0, 0.3333, 0.1729], ["N", 0.0, 0.5, 0.1871], ["N", 0.1667, 0.8333, 0.1871], ["N", 0.0, 0.0, 0.1871], ["N", 0.1667, 0.3333, 0.1871], ["N", 0.3333, 0.6667, 0.1871], ["N", 0.3333, 0.1667, 0.1871], ["N", 0.5, 0.5, 0.1871], ["N", 0.6667, 0.8333, 0.1871], ["N", 0.5, 0.0, 0.1871], ["N", 0.6667, 0.3333, 0.1871], ["N", 0.8333, 0.6667, 0.1871], ["N", 0.8333, 0.1667, 0.1871], ["Ga", 0.0, 0.5, 0.2306], ["Ga", 0.1667, 0.8333, 0.2306], ["Ga", 0.0, 0.0, 0.2306], ["Ga", 0.1667, 0.3333, 0.2306], ["Ga", 0.3333, 0.6667, 0.2306], ["Ga", 0.3333, 0.1667, 0.2306], ["Ga", 0.5, 0.5, 0.2306], ["Ga", 0.6667, 0.8333, 0.2306], ["Ga", 0.5, 0.0, 0.2306], ["Ga", 0.6667, 0.3333, 0.2306], ["Ga", 0.8333, 0.6667, 0.2306], ["Ga", 0.8333, 0.1667, 0.2306], ["N", 0.1667, 0.6667, 0.2448], ["N", 0.3333, 1.0, 0.2448], ["N", 0.1667, 0.1667, 0.2448], ["N", 0.3333, 0.5, 0.2448], ["N", 0.5, 0.8333, 0.2448], ["N", 0.5, 0.3333, 0.2448], ["N", 0.6667, 0.6667, 0.2448], ["N", 0.8333, 1.0, 0.2448], ["N", 0.6667, 0.1667, 0.2448], ["N", 0.8333, 0.5, 0.2448], ["N", 0.0, 0.8333, 0.2448], ["N", 1.0, 0.3333, 0.2448], ["H", 0.3333, 1.0, 0.2674], ["H", 0.1667, 0.1667, 0.2674], ["H", 0.3333, 0.5, 0.2674], ["H", 0.5, 0.8333, 0.2674], ["H", 0.6667, 0.6667, 0.2674], ["H", 0.6667, 0.1667, 0.2674], ["H", 0.8333, 0.5, 0.2674], ["H", 0.0, 0.8333, 0.2674], ["H", 1.0, 0.3333, 0.2674], ["O", 0.1764, 0.8335, 0.6634], ["O", 0.5943, 0.6637, 0.7684], ["Sc", 0.9334, 0.6944, 0.8108], ["O", 0.909, 0.669, 0.7621], ["O", 0.8367, 0.1675, 0.9589], ["O", 0.8716, 0.939, 0.7746], ["Sc", 0.0705, 0.2488, 0.7617], ["O", 0.0806, 0.882, 0.7933], ["O", 0.6611, 0.493, 0.9125], ["O", 0.0053, 0.9998, 0.958], ["Sc", 0.5955, 0.3349, 0.8093], ["O", 0.1549, 0.4998, 0.8379], ["Sc", 0.2483, 0.4025, 0.8179], ["O", 0.5234, 0.0583, 0.8598], ["O", 0.2435, 0.6769, 0.7632], ["Sc", 0.396, 0.1559, 0.8746], ["Sc", 0.6761, 0.6721, 0.6902], ["O", 0.6732, 0.3333, 0.6636], ["Sc", 1.0, 0.3271, 0.9313], ["Sc", 0.7062, 0.2578, 0.8679], ["Sc", 0.8316, 0.4972, 0.9319], ["O", 0.3453, 0.3241, 0.7131], ["O", 0.2787, 0.3906, 0.7696], ["O", 0.8418, 0.3414, 0.7091], ["Sc", 0.7715, 0.8437, 0.8673], ["N", 0.1733, 0.3301, 0.6652], ["O", 0.1546, 0.9823, 0.7111], ["O", 0.0112, 0.5036, 0.663], ["O", 0.0072, 0.1704, 0.7138], ["Sc", 0.7021, 0.866, 0.7503], ["O", 0.2347, 0.0383, 0.8487], ["Sc", 0.5088, 0.8353, 0.688], ["O", 0.3368, 0.163, 0.6644], ["O", 0.1652, 0.8264, 0.9591], ["O", 0.6648, 0.6508, 0.8557], ["O", 0.5763, 0.3581, 0.7642], ["Sc", 0.2819, 0.0075, 0.8058], ["O", 0.3588, 0.3068, 0.9024], ["Sc", 0.1772, 0.6741, 0.9335], ["Sc", 0.9394, 0.3515, 0.8114], ["N", 0.9321, 0.8728, 0.8415], ["O", 0.5076, 0.1686, 0.7093], ["O", 0.5011, 0.0101, 0.9608], ["Sc", 0.3777, 0.5901, 0.7587], ["O", 0.3443, 0.6676, 0.6633], ["Sc", 0.5103, 0.3335, 0.6899], ["O", 0.0017, 0.167, 0.912], ["O", 0.712, 0.5534, 0.8053], ["O", 0.6792, 0.014, 0.9078], ["Sc", 0.5683, 0.6302, 0.8175], ["Sc", 0.0275, 0.561, 0.7542], ["O", 0.8202, 0.3245, 0.91], ["Sc", 0.0173, 0.9053, 0.7513], ["Sc", 0.6676, 0.6732, 0.9333], ["Sc", 0.3644, 0.2293, 0.7588], ["O", 0.8867, 0.4072, 0.8525], ["O", 0.6728, 0.3331, 0.9594], ["Sc", 0.6641, 0.1539, 0.9371], ["O", 0.0143, 0.6592, 0.7099], ["Sc", 0.5787, 0.9934, 0.8172], ["O", 0.4281, 0.4508, 0.8373], ["N", 0.0406, 0.2305, 0.8087], ["Sc", 0.0017, 0.8279, 0.6867], ["Sc", 0.994, 0.8299, 0.9348], ["O", 0.9977, 0.4981, 0.9574], ["Sc", 0.3962, 0.8925, 0.7597], ["Sc", 0.3349, 0.4918, 0.6881], ["Sc", 0.3384, 0.0023, 0.692], ["Sc", 0.5282, 0.4841, 0.8775], ["Sc", 0.5086, 0.9006, 0.8845], ["N", 0.8402, 0.8348, 0.7149], ["O", 0.3493, 0.839, 0.7113], ["O", 0.3786, 0.6155, 0.8032], ["Sc", 0.3363, 0.9946, 0.9373], ["O", 0.5079, 0.0006, 0.6643], ["O", 0.4919, 0.4976, 0.9584], ["O", 0.6769, 0.9894, 0.7121], ["O", 0.3906, 0.2178, 0.8037], ["Sc", 0.1728, 0.1694, 0.6899], ["O", 0.6116, 0.8704, 0.8466], ["Sc", 0.8418, 0.4982, 0.6879], ["O", 0.3282, 0.8351, 0.9075], ["O", 0.3188, 0.6486, 0.9585], ["Sc", 0.1714, 0.1621, 0.9302], ["O", 0.7035, 0.2204, 0.8162], ["O", 0.8348, 0.6607, 0.9584], ["O", 0.8374, 0.1655, 0.6645], ["O", 0.1791, 0.5055, 0.7119], ["O", 0.0953, 0.7209, 0.8462], ["O", 0.5042, 0.1593, 0.9123], ["O", 0.5725, 0.325, 0.8582], ["O", 0.1692, 0.9885, 0.909], ["Sc", 0.7005, 0.5589, 0.758], ["Sc", 0.4978, 0.3248, 0.938], ["Sc", 0.6771, 0.1686, 0.6926], ["O", 0.5008, 0.6711, 0.7137], ["Sc", 0.0077, 0.0259, 0.8091], ["N", 0.326, 0.1619, 0.9575], ["O", 0.5072, 0.501, 0.6642], ["O", 0.9754, 0.3659, 0.765], ["O", 0.1727, 0.3356, 0.9558], ["O", 0.6846, 0.833, 0.959], ["Sc", 0.011, 0.3352, 0.6899], ["Sc", 0.1798, 0.6681, 0.6886], ["Sc", 0.3372, 0.5143, 0.9326], ["O", 0.5882, 0.9301, 0.7725], ["O", 0.6791, 0.5084, 0.7107], ["O", 0.3433, 0.0355, 0.7596], ["O", 0.0045, 0.9976, 0.6634], ["N", 0.3718, 0.8893, 0.8068], ["N", 0.8397, 0.8344, 0.9095], ["Sc", 0.0585, 0.5496, 0.8708], ["O", 0.1404, 0.1088, 0.7653], ["O", 0.0141, 0.568, 0.7988], ["Sc", 0.2286, 0.6801, 0.8115], ["O", 0.1567, 0.5046, 0.9081], ["Sc", 0.079, 0.8721, 0.8688], ["Sc", 0.8457, 0.0013, 0.6897], ["Sc", 0.8343, 0.9962, 0.9327], ["O", 0.0061, 0.662, 0.9079], ["O", 0.6738, 0.8324, 0.6635], ["O", 0.4982, 0.623, 0.9052], ["O", 0.8354, 0.6657, 0.6629]]}, "structure_after_r2scan": {"lattice_angstrom": [[9.567, 5.524, 0.0], [-9.567, 5.524, 0.0], [0.0, 0.0, 45.054]], "sites_fractional": [["Ga", 0.0011, 0.5017, 0.6222], ["Ga", 0.1677, 0.8355, 0.6225], ["Ga", 0.0004, 0.0032, 0.6221], ["Ga", 0.1662, 0.3347, 0.6243], ["Ga", 0.3334, 0.6676, 0.6221], ["Ga", 0.3318, 0.1683, 0.6231], ["Ga", 0.4986, 0.5014, 0.6229], ["Ga", 0.6667, 0.8355, 0.6221], ["Ga", 0.5001, 0.0029, 0.6229], ["Ga", 0.6659, 0.3347, 0.6226], ["Ga", 0.8322, 0.668, 0.6218], ["Ga", 0.8337, 0.1697, 0.623], ["N", 0.1674, 0.669, 0.6084], ["N", 0.3337, 0.0025, 0.6087], ["N", 0.1668, 0.1683, 0.6084], ["N", 0.3334, 0.5016, 0.6084], ["N", 0.5, 0.8359, 0.6086], ["N", 0.4991, 0.3348, 0.6089], ["N", 0.6655, 0.668, 0.6085], ["N", 0.8332, 0.0024, 0.6086], ["N", 0.6667, 0.1686, 0.6087], ["N", 0.8333, 0.5014, 0.6086], ["N", 0.0003, 0.8351, 0.6086], ["N", 0.9997, 0.3349, 0.6085], ["Ga", 0.1668, 0.6669, 0.5651], ["Ga", 0.3336, 0.0006, 0.5654], ["Ga", 0.167, 0.1674, 0.5653], ["Ga", 0.3331, 0.4997, 0.5653], ["Ga", 0.4999, 0.8337, 0.5652], ["Ga", 0.4997, 0.3335, 0.5654], ["Ga", 0.6662, 0.6666, 0.5651], ["Ga", 0.8335, 0.0006, 0.5652], ["Ga", 0.6669, 0.1669, 0.5653], ["Ga", 0.8334, 0.5, 0.5652], ["Ga", 0.0003, 0.8337, 0.5652], ["Ga", 0.0003, 0.3334, 0.5654], ["N", 0.0, 0.5, 0.5509], ["N", 0.1667, 0.8333, 0.5509], ["N", 0.0, 0.0, 0.5509], ["N", 0.1667, 0.3333, 0.5509], ["N", 0.3333, 0.6667, 0.5509], ["N", 0.3333, 0.1667, 0.5509], ["N", 0.5, 0.5, 0.5509], ["N", 0.6667, 0.8333, 0.5509], ["N", 0.5, 0.0, 0.5509], ["N", 0.6667, 0.3333, 0.5509], ["N", 0.8333, 0.6667, 0.5509], ["N", 0.8333, 0.1667, 0.5509], ["Ga", 0.0, 0.5, 0.5075], ["Ga", 0.1667, 0.8333, 0.5075], ["Ga", 0.0, 0.0, 0.5075], ["Ga", 0.1667, 0.3333, 0.5075], ["Ga", 0.3333, 0.6667, 0.5075], ["Ga", 0.3333, 0.1667, 0.5075], ["Ga", 0.5, 0.5, 0.5075], ["Ga", 0.6667, 0.8333, 0.5075], ["Ga", 0.5, 0.0, 0.5075], ["Ga", 0.6667, 0.3333, 0.5075], ["Ga", 0.8333, 0.6667, 0.5075], ["Ga", 0.8333, 0.1667, 0.5075], ["N", 0.1667, 0.6667, 0.4933], ["N", 0.3333, 1.0, 0.4933], ["N", 0.1667, 0.1667, 0.4933], ["N", 0.3333, 0.5, 0.4933], ["N", 0.5, 0.8333, 0.4933], ["N", 0.5, 0.3333, 0.4933], ["N", 0.6667, 0.6667, 0.4933], ["N", 0.8333, 1.0, 0.4933], ["N", 0.6667, 0.1667, 0.4933], ["N", 0.8333, 0.5, 0.4933], ["N", 0.0, 0.8333, 0.4933], ["N", 1.0, 0.3333, 0.4933], ["Ga", 0.1667, 0.6667, 0.4498], ["Ga", 0.3333, 1.0, 0.4498], ["Ga", 0.1667, 0.1667, 0.4498], ["Ga", 0.3333, 0.5, 0.4498], ["Ga", 0.5, 0.8333, 0.4498], ["Ga", 0.5, 0.3333, 0.4498], ["Ga", 0.6667, 0.6667, 0.4498], ["Ga", 0.8333, 1.0, 0.4498], ["Ga", 0.6667, 0.1667, 0.4498], ["Ga", 0.8333, 0.5, 0.4498], ["Ga", 0.0, 0.8333, 0.4498], ["Ga", 1.0, 0.3333, 0.4498], ["N", 0.0, 0.5, 0.4356], ["N", 0.1667, 0.8333, 0.4356], ["N", 0.0, 0.0, 0.4356], ["N", 0.1667, 0.3333, 0.4356], ["N", 0.3333, 0.6667, 0.4356], ["N", 0.3333, 0.1667, 0.4356], ["N", 0.5, 0.5, 0.4356], ["N", 0.6667, 0.8333, 0.4356], ["N", 0.5, 0.0, 0.4356], ["N", 0.6667, 0.3333, 0.4356], ["N", 0.8333, 0.6667, 0.4356], ["N", 0.8333, 0.1667, 0.4356], ["Ga", 0.0, 0.5, 0.3922], ["Ga", 0.1667, 0.8333, 0.3922], ["Ga", 0.0, 0.0, 0.3922], ["Ga", 0.1667, 0.3333, 0.3922], ["Ga", 0.3333, 0.6667, 0.3922], ["Ga", 0.3333, 0.1667, 0.3922], ["Ga", 0.5, 0.5, 0.3922], ["Ga", 0.6667, 0.8333, 0.3922], ["Ga", 0.5, 0.0, 0.3922], ["Ga", 0.6667, 0.3333, 0.3922], ["Ga", 0.8333, 0.6667, 0.3922], ["Ga", 0.8333, 0.1667, 0.3922], ["N", 0.1667, 0.6667, 0.378], ["N", 0.3333, 1.0, 0.378], ["N", 0.1667, 0.1667, 0.378], ["N", 0.3333, 0.5, 0.378], ["N", 0.5, 0.8333, 0.378], ["N", 0.5, 0.3333, 0.378], ["N", 0.6667, 0.6667, 0.378], ["N", 0.8333, 1.0, 0.378], ["N", 0.6667, 0.1667, 0.378], ["N", 0.8333, 0.5, 0.378], ["N", 0.0, 0.8333, 0.378], ["N", 1.0, 0.3333, 0.378], ["H", 0.3333, 1.0, 0.3553], ["H", 0.1667, 0.1667, 0.3553], ["H", 0.3333, 0.5, 0.3553], ["H", 0.5, 0.8333, 0.3553], ["H", 0.6667, 0.6667, 0.3553], ["H", 0.6667, 0.1667, 0.3553], ["H", 0.8333, 0.5, 0.3553], ["H", 0.0, 0.8333, 0.3553], ["H", 1.0, 0.3333, 0.3553], ["Ga", 0.9995, 0.498, 0.9992], ["Ga", 0.1668, 0.8315, 0.0013], ["Ga", 0.0011, 0.0, 0.9999], ["Ga", 0.168, 0.3322, 0.9985], ["Ga", 0.333, 0.6642, 0.9997], ["Ga", 0.3313, 0.164, 0.9991], ["Ga", 0.4983, 0.4983, 0.0003], ["Ga", 0.6675, 0.832, 0.9994], ["Ga", 0.4998, 0.9984, 0.0012], ["Ga", 0.6669, 0.3311, 0.001], ["Ga", 0.8319, 0.664, 0.0003], ["Ga", 0.8338, 0.1652, 0.0003], ["N", 0.1659, 0.6639, 0.0141], ["N", 0.3325, 0.9979, 0.0149], ["N", 0.1656, 0.1668, 0.0141], ["N", 0.332, 0.4976, 0.0141], ["N", 0.5, 0.8304, 0.0138], ["N", 0.5003, 0.3323, 0.0142], ["N", 0.666, 0.6645, 0.0142], ["N", 0.8339, 0.9991, 0.0141], ["N", 0.6681, 0.1656, 0.0147], ["N", 0.8341, 0.4988, 0.0142], ["N", 0.9989, 0.8318, 0.014], ["N", 0.0016, 0.3326, 0.0134], ["Ga", 0.1666, 0.6661, 0.0574], ["Ga", 0.3333, 0.0002, 0.0578], ["Ga", 0.1667, 0.1671, 0.0572], ["Ga", 0.3328, 0.4993, 0.0574], ["Ga", 0.5001, 0.8327, 0.0573], ["Ga", 0.4998, 0.3331, 0.0574], ["Ga", 0.6665, 0.6664, 0.0574], ["Ga", 0.8335, 0.9999, 0.0574], ["Ga", 0.6671, 0.1666, 0.0578], ["Ga", 0.8337, 0.5, 0.0575], ["Ga", 0.9998, 0.8334, 0.0575], ["Ga", 0.0008, 0.3334, 0.057], ["N", 0.0, 0.5, 0.0719], ["N", 0.1667, 0.8333, 0.0719], ["N", 0.0, 0.0, 0.0719], ["N", 0.1667, 0.3333, 0.0719], ["N", 0.3333, 0.6667, 0.0719], ["N", 0.3333, 0.1667, 0.0719], ["N", 0.5, 0.5, 0.0719], ["N", 0.6667, 0.8333, 0.0719], ["N", 0.5, 0.0, 0.0719], ["N", 0.6667, 0.3333, 0.0719], ["N", 0.8333, 0.6667, 0.0719], ["N", 0.8333, 0.1667, 0.0719], ["Ga", 0.0, 0.5, 0.1153], ["Ga", 0.1667, 0.8333, 0.1153], ["Ga", 0.0, 0.0, 0.1153], ["Ga", 0.1667, 0.3333, 0.1153], ["Ga", 0.3333, 0.6667, 0.1153], ["Ga", 0.3333, 0.1667, 0.1153], ["Ga", 0.5, 0.5, 0.1153], ["Ga", 0.6667, 0.8333, 0.1153], ["Ga", 0.5, 0.0, 0.1153], ["Ga", 0.6667, 0.3333, 0.1153], ["Ga", 0.8333, 0.6667, 0.1153], ["Ga", 0.8333, 0.1667, 0.1153], ["N", 0.1667, 0.6667, 0.1295], ["N", 0.3333, 1.0, 0.1295], ["N", 0.1667, 0.1667, 0.1295], ["N", 0.3333, 0.5, 0.1295], ["N", 0.5, 0.8333, 0.1295], ["N", 0.5, 0.3333, 0.1295], ["N", 0.6667, 0.6667, 0.1295], ["N", 0.8333, 1.0, 0.1295], ["N", 0.6667, 0.1667, 0.1295], ["N", 0.8333, 0.5, 0.1295], ["N", 0.0, 0.8333, 0.1295], ["N", 1.0, 0.3333, 0.1295], ["Ga", 0.1667, 0.6667, 0.1729], ["Ga", 0.3333, 1.0, 0.1729], ["Ga", 0.1667, 0.1667, 0.1729], ["Ga", 0.3333, 0.5, 0.1729], ["Ga", 0.5, 0.8333, 0.1729], ["Ga", 0.5, 0.3333, 0.1729], ["Ga", 0.6667, 0.6667, 0.1729], ["Ga", 0.8333, 1.0, 0.1729], ["Ga", 0.6667, 0.1667, 0.1729], ["Ga", 0.8333, 0.5, 0.1729], ["Ga", 0.0, 0.8333, 0.1729], ["Ga", 1.0, 0.3333, 0.1729], ["N", 0.0, 0.5, 0.1871], ["N", 0.1667, 0.8333, 0.1871], ["N", 0.0, 0.0, 0.1871], ["N", 0.1667, 0.3333, 0.1871], ["N", 0.3333, 0.6667, 0.1871], ["N", 0.3333, 0.1667, 0.1871], ["N", 0.5, 0.5, 0.1871], ["N", 0.6667, 0.8333, 0.1871], ["N", 0.5, 0.0, 0.1871], ["N", 0.6667, 0.3333, 0.1871], ["N", 0.8333, 0.6667, 0.1871], ["N", 0.8333, 0.1667, 0.1871], ["Ga", 0.0, 0.5, 0.2306], ["Ga", 0.1667, 0.8333, 0.2306], ["Ga", 0.0, 0.0, 0.2306], ["Ga", 0.1667, 0.3333, 0.2306], ["Ga", 0.3333, 0.6667, 0.2306], ["Ga", 0.3333, 0.1667, 0.2306], ["Ga", 0.5, 0.5, 0.2306], ["Ga", 0.6667, 0.8333, 0.2306], ["Ga", 0.5, 0.0, 0.2306], ["Ga", 0.6667, 0.3333, 0.2306], ["Ga", 0.8333, 0.6667, 0.2306], ["Ga", 0.8333, 0.1667, 0.2306], ["N", 0.1667, 0.6667, 0.2448], ["N", 0.3333, 1.0, 0.2448], ["N", 0.1667, 0.1667, 0.2448], ["N", 0.3333, 0.5, 0.2448], ["N", 0.5, 0.8333, 0.2448], ["N", 0.5, 0.3333, 0.2448], ["N", 0.6667, 0.6667, 0.2448], ["N", 0.8333, 1.0, 0.2448], ["N", 0.6667, 0.1667, 0.2448], ["N", 0.8333, 0.5, 0.2448], ["N", 0.0, 0.8333, 0.2448], ["N", 1.0, 0.3333, 0.2448], ["H", 0.3333, 1.0, 0.2674], ["H", 0.1667, 0.1667, 0.2674], ["H", 0.3333, 0.5, 0.2674], ["H", 0.5, 0.8333, 0.2674], ["H", 0.6667, 0.6667, 0.2674], ["H", 0.6667, 0.1667, 0.2674], ["H", 0.8333, 0.5, 0.2674], ["H", 0.0, 0.8333, 0.2674], ["H", 1.0, 0.3333, 0.2674], ["O", 0.1685, 0.8373, 0.6639], ["O", 0.5741, 0.6748, 0.7698], ["Sc", 0.9115, 0.7053, 0.8116], ["O", 0.891, 0.6831, 0.7625], ["O", 0.8325, 0.1637, 0.9586], ["O", 0.8511, 0.95, 0.7738], ["Sc", 0.0527, 0.2616, 0.7618], ["O", 0.0588, 0.8932, 0.7941], ["O", 0.6582, 0.4907, 0.9123], ["O", 0.0038, 0.997, 0.9584], ["Sc", 0.5752, 0.3448, 0.809], ["O", 0.1361, 0.5104, 0.8379], ["Sc", 0.2331, 0.4152, 0.8179], ["O", 0.5141, 0.0577, 0.8607], ["O", 0.2236, 0.6893, 0.7634], ["Sc", 0.3781, 0.151, 0.8759], ["Sc", 0.6678, 0.6772, 0.6901], ["O", 0.6657, 0.338, 0.6638], ["Sc", 0.9969, 0.326, 0.9305], ["Sc", 0.6894, 0.263, 0.8668], ["Sc", 0.8278, 0.4936, 0.9321], ["O", 0.3352, 0.3282, 0.7133], ["O", 0.2612, 0.4013, 0.7696], ["O", 0.8332, 0.3451, 0.709], ["Sc", 0.7535, 0.8473, 0.8683], ["N", 0.1662, 0.3356, 0.6654], ["O", 0.145, 0.9887, 0.7114], ["O", 0.0046, 0.5095, 0.6635], ["O", 0.9987, 0.1769, 0.7137], ["Sc", 0.6808, 0.8737, 0.75], ["O", 0.2192, 0.0442, 0.8494], ["Sc", 0.4999, 0.8401, 0.688], ["O", 0.33, 0.1679, 0.6646], ["O", 0.1659, 0.8255, 0.9597], ["O", 0.6577, 0.6543, 0.8561], ["O", 0.5546, 0.3692, 0.7645], ["Sc", 0.2601, 0.0207, 0.8055], ["O", 0.3527, 0.3095, 0.9045], ["Sc", 0.1751, 0.6704, 0.9337], ["Sc", 0.9223, 0.3643, 0.8113], ["N", 0.9116, 0.8876, 0.8414], ["O", 0.4999, 0.1715, 0.7093], ["O", 0.5019, 0.0102, 0.9607], ["Sc", 0.3586, 0.6015, 0.7592], ["O", 0.336, 0.6715, 0.6636], ["Sc", 0.5031, 0.3382, 0.6908], ["O", 0.0005, 0.1651, 0.9126], ["O", 0.6929, 0.5625, 0.8055], ["O", 0.6754, 0.0007, 0.9065], ["Sc", 0.5511, 0.6508, 0.8194], ["Sc", 0.0089, 0.576, 0.7552], ["O", 0.8155, 0.3207, 0.9096], ["Sc", 0.9978, 0.9147, 0.7514], ["Sc", 0.6667, 0.6707, 0.9329], ["Sc", 0.3425, 0.2429, 0.7596], ["O", 0.8673, 0.4197, 0.8524], ["O", 0.6707, 0.3295, 0.9594], ["Sc", 0.6622, 0.1496, 0.9356], ["O", 0.0049, 0.664, 0.7106], ["Sc", 0.5581, 0.9971, 0.817], ["O", 0.4113, 0.4701, 0.8392], ["N", 0.022, 0.2435, 0.8087], ["Sc", 0.9936, 0.8323, 0.6873], ["Sc", 0.9945, 0.8271, 0.9351], ["O", 0.994, 0.494, 0.9578], ["Sc", 0.3764, 0.9051, 0.7599], ["Sc", 0.3282, 0.4965, 0.6887], ["Sc", 0.3293, 0.0078, 0.6919], ["Sc", 0.5208, 0.4861, 0.877], ["Sc", 0.4983, 0.8966, 0.8837], ["N", 0.8299, 0.8401, 0.7149], ["O", 0.3411, 0.8454, 0.7117], ["O", 0.3568, 0.6261, 0.8033], ["Sc", 0.3354, 0.9932, 0.9375], ["O", 0.4997, 0.0048, 0.6642], ["O", 0.4924, 0.4979, 0.9587], ["O", 0.6675, 0.9945, 0.7118], ["O", 0.3688, 0.2327, 0.8045], ["Sc", 0.1636, 0.1733, 0.69], ["O", 0.5844, 0.8548, 0.8445], ["Sc", 0.8328, 0.5029, 0.6885], ["O", 0.3257, 0.8326, 0.9084], ["O", 0.3152, 0.6434, 0.959], ["Sc", 0.1701, 0.1621, 0.9309], ["O", 0.6832, 0.2273, 0.817], ["O", 0.8328, 0.659, 0.9586], ["O", 0.8313, 0.1707, 0.6643], ["O", 0.1741, 0.5104, 0.7124], ["O", 0.0693, 0.7286, 0.8476], ["O", 0.5011, 0.1596, 0.9123], ["O", 0.5487, 0.3229, 0.8579], ["O", 0.1721, 0.9915, 0.9093], ["Sc", 0.681, 0.571, 0.7588], ["Sc", 0.4968, 0.3243, 0.938], ["Sc", 0.6688, 0.173, 0.6922], ["O", 0.4944, 0.6785, 0.7136], ["Sc", 0.986, 0.0376, 0.8083], ["N", 0.3258, 0.1609, 0.9581], ["O", 0.5, 0.5047, 0.6644], ["O", 0.9603, 0.3811, 0.7655], ["O", 0.1692, 0.3335, 0.9563], ["O", 0.6879, 0.8307, 0.9592], ["Sc", 0.0036, 0.3412, 0.6899], ["Sc", 0.172, 0.6725, 0.6897], ["Sc", 0.3331, 0.5099, 0.9321], ["O", 0.5667, 0.9374, 0.7724], ["O", 0.6706, 0.514, 0.7112], ["O", 0.3243, 0.0487, 0.76], ["O", 0.9971, 0.0015, 0.6635], ["N", 0.3518, 0.9022, 0.8074], ["N", 0.8465, 0.8348, 0.9082], ["Sc", 0.0407, 0.5571, 0.871], ["O", 0.1209, 0.1192, 0.7665], ["O", 0.9944, 0.5813, 0.7996], ["Sc", 0.2078, 0.6911, 0.8114], ["O", 0.1524, 0.5032, 0.9084], ["Sc", 0.0559, 0.8831, 0.8693], ["Sc", 0.8375, 0.0065, 0.6897], ["Sc", 0.8343, 0.9935, 0.9324], ["O", 0.0017, 0.6583, 0.9098], ["O", 0.6662, 0.8378, 0.6635], ["O", 0.4973, 0.6256, 0.906], ["O", 0.8287, 0.67, 0.6632]]}, "definitions": "The barrier for holes is the channel's valence edge less the insulator's, and that for electrons is the insulator's conduction edge less the channel's. By our own rule, the glass's valence edge passes over one filled level for every 20 anions, which in oxides usually puts it 0.2 to 0.7 eV under the highest, and with nitrogen can put it further. Its conduction edge passes over up to as many empty levels that are spread over fewer than ten atoms.", "run_times": ["r²SCAN and HSE06 on the channel's crystal (4 atoms): 11 s on 16 vCPUs (Intel Xeon).", "melt, quench and vibrations of the glass with PET-MAD, 6 runs (107 atoms): 2,250 to 2,379 s each on 4 vCPUs (AMD EPYC).", "r²SCAN relaxation of the glass in the DFT code, 6 runs (107 atoms): 133 to 619 s each on 16 vCPUs (AMD EPYC, Intel Xeon).", "levels of the glass in the DFT code, once with HSE06 and twice with dielectric-dependent PBE0, 6 runs (107 atoms): 190 to 621 s each on 16 vCPUs (AMD EPYC, Intel Xeon).", "melt and quench of the insulator on the channel with PET-MAD, 10 runs (291 atoms): 1,000 to 2,315 s each on 16 vCPUs (AMD EPYC, Intel Xeon).", "r²SCAN relaxation of the stack in the DFT code, 10 runs (381 atoms): 334 to 837 s each on 16 vCPUs (AMD EPYC, Intel Xeon)."]}